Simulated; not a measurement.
{"formula": "GdPd3", "space_group": "Pm-3m", "property": "relaxed structure and ground state", "method": {"name": "revPBE", "program": "dft", "in_general": "The crystal is relaxed with density functional theory in a plane-wave PAW code, using revPBE, a GGA functional, with spin. DFT starts from a learned potential's guess (PET-MAD or PET-OMat) where that lies near the starting structure, and from the starting structure too where the guess goes far. A few collinear magnetic orders are tried wherever a moment survives, and the relaxation keeps the starting symmetry unless such an order lowers it. All this is at 0 K, for perfectly ordered crystals, without zero-point energy, spin–orbit coupling, a Hubbard U or long-range dispersion forces."}, "caution": "Some of these results are doubtful; see the notes after them.", "values": {"volume_Å3_per_atom": 18.26, "density_g_per_cm3": 10.83, "formation_energy_eV_per_atom": -0.831, "band_gap_eV": 0.0, "magnetic_order": "antiferromagnetic", "net_spin_moment_μB_per_formula_unit": 0.0, "largest_atomic_spin_moment_μB": 6.95}, "structure": {"cell": {"a": 4.18}, "sites": [["Gd", "1a", 0, 0, 0], ["Pd", "3c", 0, 0.5, 0.5]], "relaxed_in": "revPBE", "starting_structure": "a measured one from the Crystallography Open Database", "before_relaxation": {"space_group": "Pm-3m", "cell": {"a": 4.08}, "sites": [["Gd", "1a", 0, 0, 0], ["Pd", "3c", 0, 0.5, 0.5]]}}, "measured": ["Measured at an unlisted temperature: a = 4.080 Å (Pramana, Journal of Physics 22, 329, 1984; COD 1522422). The relaxed volume is 7.5% larger."], "notes_on_the_results": {"notes": ["Relaxed GdPd₃: space group Pm-3m, 4 atoms in the primitive cell, 18.26 Å³ per atom, 10.83 g/cm³", "Neighbours: Gd has 12 Pd at 2.96 Å [cuboctahedron]. Pd has 4 Gd at 2.96 Å and 8 Pd at 2.96 Å [cuboctahedron].", "Formation energy: −0.831 eV per atom, from ferromagnetic hcp Gd (space group P6_3/mmc) and fcc Pd (space group Fm-3m, ferromagnetic in revPBE, unlike the real metal).", "Magnetism: undecided, since the lowest states are too close to rank with confidence. One has a net moment of 7.1 μB per formula unit, and the results here are for another, which is antiferromagnetic, with no net moment. Spins are opposed in all of the Gd–Gd pairs at 4.18 Å and in none at 5.91 Å. The spins form alternating (111) layers, 2.4 Å apart. The moments within atomic spheres, whose radii are about 0.4 of each atom's shortest bond and so grow with it, are Gd ±6.95 μB.", "This is the lowest state found from four collinear starts. On the structure relaxed from parallel spins, rougher runs with fewer k-points give the states these energies in meV per Gd, by the share of Gd–Gd pairs that are opposed: this order (all at 4.18 Å), −1.5; parallel, 0; 2/3 at 4.18 Å, +0.6; 1/3 at 4.18 Å, +1.3. With the full k-points, and relaxed only where that promised a gain, this state lies 2.8 meV per Gd below parallel spins. Relaxing this order promised next to no gain, so its structure is the one to which the parallel start relaxed.", "Band gap (revPBE): none, so it is a metal. The density of states at the Fermi level, averaged over about 0.1 eV, is 0.33 per eV per atom."]}, "run_times": {"this_calculation": ["revPBE single point, 7 runs (spin-polarised): from 3 s (4 atoms, 432 k-points, light settings) to 31 s (8 atoms, 11×11×11 k-mesh) on 4 vCPUs (AMD EPYC), summing to 56 s.", "revPBE relaxation, 3 runs (4 atoms, spin-polarised): from 6 s (9×9×9 k-mesh, 4 steps) to 24 s (2,662 k-points, 4 steps) on 4 vCPUs (AMD EPYC), summing to 41 s.", "revPBE single point with band energies (8 atoms, 11×11×11 k-mesh, bands at 68 k-points, spin-polarised): 29 s on 4 vCPUs (AMD EPYC).", "Together these used 8.4 vCPU-minutes."]}}